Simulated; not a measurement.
{"step": "NH3* + O* → NH2* + OH*", "face": "Al₃Sc(111)", "about": "Part of a network of reactions for the thermal atomic layer deposition of Al3Sc on itself. The slab was cut from the crystal at rev-vdW-DF2's lattice (a = 4.094 Å), and is 7.3 Å thick, with its lowest 50% of atoms held and Al and Sc outermost. In rev-vdW-DF2 it had the lowest surface energy of 9 endings of 5 low-index faces that aren't polar, each in its smallest cell, at chemical potentials midway between those of the film's equilibria with its two neighbouring solids. In rev-vdW-DF2's tests of this slab with Cl, CO and an adatom, a finer k-mesh than the energies' moved an energy of adsorption by up to 0.03 eV (2.3%), a wider cell (where the site was the same) by 0.04 eV (2.8%), and more held layers by 0.11 eV (7.6%), where the percentages are of those energies' mean size.", "method": "Plane-wave PAW DFT in our DFT code. rev-vdW-DF2 made the structures and vibrations, from starts that learned potentials proposed, and r²SCAN+rVV10, optB88-vdW and RPBE are single points on those structures. optB88-vdW is close kin to rev-vdW-DF2, so their agreement shows little, and RPBE has no dispersion, so it binds large fragments too weakly. A star marks what is adsorbed. Each fragment is alone in its cell on a clean face, where a film that grows is crowded and rough. Energies are electronic, with no zero-point energy unless they say so. The slab is Al48Sc16, with its lowest 32 atoms held, in a cell of 1.16 nm² by 22.5 Å, with a dipole correction. Its k-mesh is 2×2 shifted for structures and 3×3 shifted for energies, which are extrapolated from a Gaussian smearing of 0.2 eV. Each energy had a search for lower electronic states. rev-vdW-DF2's also tested for a magnet, and the other methods have spin only where it found one. Wavenumbers are with the slab held still, so by the reduced mass the stretch of a bond to one of its atoms is too low, by up to about half where that atom is much the lighter. Reactants and products are each at their lowest found, and apart, from runs that aren't among those timed here. Atoms count as bonded within 1.22 times the sum of their covalent radii plus 0.1 Å, and hollows of different stacking aren't told apart.", "search": "The learned potential PET-MAD began 18 scans and 40 guesses with the bonds half made, and refined the lowest, which it also tried at 24 other places. Another learned potential climbed from 32 copies of the lowest tops. DFT tried 4 of the lowest paths, and a lower one may exist. Moves between sites and conformers are taken to be faster than the step. One calculator jumped between all these structures, which is the likely cause of any warning on its trajectory's energy.", "known_errors": ["Against 15 barriers of small molecules on Ru, Rh, Ir and NiAl, derived from measurements (three are those of functionals that match molecular beams, one of them RPBE), the mean absolute error was 0.41 eV (46% of the mean size) in rev-vdW-DF2, 0.50 (55%) in r²SCAN+rVV10, 0.35 (39%) in optB88-vdW and 0.16 (18%) in RPBE. On average rev-vdW-DF2 put the 7 from the gas 0.56 eV (77%) too low, the 5 splittings on the surface 0.29 eV (31%) too low and the 3 recombinations 0.28 eV (22%) too high. In rev-vdW-DF2, 29 differences between them of over 0.2 eV (0.87 on average) were 58% off, and 86% had the right sign. So rev-vdW-DF2 missed our pass mark (0.2 eV and 25%, with differences under 50% off and 85% right in sign). RPBE met it. Trends between faces are barely tested. No measured case had a halogen, a precursor or a large ligand, or was on Mo or a silicide.", "A random 162 steps were searched again on PET-MAD alone, about three times as hard and from another seed. In rev-vdW-DF2 its top was over 0.1 eV lower (about 14% of a typical barrier) in 24, and that much higher in 11. Only 10 of the lower ones were converged saddles that lead to the products, and those were at most 0.5 eV lower.", "As a test of the program alone, VASP made r²SCAN+rVV10 single points on the same structures for 1099 steps of smaller fragments without spin. Its barriers differed from our DFT code's by a mean 0.004 eV (0.6% of their mean size), and by at most 0.03."], "outcome": "The top is a saddle that was converged on DFT's forces, with a negative curvature along its mode. DFT relaxations from its two sides gave the structures before and after it. Those could stop at 0.05 eV/Å, so either may be a shelf and no true minimum.", "top_above_the_reactants_eV": {"rev-vdW-DF2": 1.21, "r²SCAN+rVV10": 1.22, "optB88-vdW": 1.26, "RPBE": 1.37, "range": "0.16 eV, 13% of their mean size (0.05 eV without RPBE)"}, "reaction_energy_eV": {"rev-vdW-DF2": 0.68, "r²SCAN+rVV10": 0.66, "optB88-vdW": 0.72, "RPBE": 0.8, "range": "0.14 eV, 20% of their mean size (0.06 eV without RPBE)", "signs": "agree"}, "rates": {"about": "By transition-state theory, at kT/h over the highest in free energy of the top and the two sides, with no tunnelling, diffusion or count of equivalent paths. Where two fragments meet, a constant is per site, and is to be multiplied by both coverages. The adsorbate's atoms vibrate harmonically on a rigid slab, with imaginary modes and those under 50 cm⁻¹ raised to that, which understates the entropy of what is loosely bound.", "°C": [200, 300, 400], "forward": {"rev-vdW-DF2_zero_point_change_to_the_top_eV": -0.13, "rev-vdW-DF2_prefactor_over_the_top_at_300_°C_per_s": "5.4e+11", "log10_rate_constant_per_s": {"rev-vdW-DF2": [0.3, 2.3, 3.7], "r²SCAN+rVV10": [0.1, 2.2, 3.6], "optB88-vdW": [-0.3, 1.8, 3.3], "RPBE": [-1.4, 0.9, 2.5], "range": [1.7, 1.4, 1.2], "range_without_RPBE": [0.6, 0.5, 0.4]}}, "backward": {"rev-vdW-DF2_zero_point_change_to_the_top_eV": -0.09, "rev-vdW-DF2_prefactor_over_the_top_at_300_°C_per_s": "4.2e+12", "log10_rate_constant_per_s": {"rev-vdW-DF2": [8.0, 8.8, 9.4], "r²SCAN+rVV10": [7.6, 8.5, 9.1], "optB88-vdW": [7.8, 8.7, 9.2], "RPBE": [7.6, 8.5, 9.1], "range": [0.4, 0.3, 0.3], "range_without_RPBE": [0.4, 0.3, 0.3]}}}, "in_rev-vdW-DF2": {"apart": {"NH3*": "N to 1 Sc", "O*": "O to 2 Al and 1 Sc", "NH2*": "N to 1 Al and 1 Sc", "OH*": "O to 2 Al and 1 Sc"}, "along_the_path": {"before": {"eV_against_the_top_on_the_structures_mesh": -0.77, "parting_N1–H3_Å": 1.03, "forming_H3–O5_Å": 2.27, "bonded": "N to 1 Al; O to 2 Al and 1 Sc"}, "top": {"eV_against_the_top_on_the_structures_mesh": 0.0, "parting_N1–H3_Å": 1.43, "forming_H3–O5_Å": 1.15, "bonded": "N to 1 Al and 1 Sc; H to 1 Sc; O to 2 Al and 1 Sc"}, "after": {"eV_against_the_top_on_the_structures_mesh": -0.47, "parting_N1–H3_Å": 2.92, "forming_H3–O5_Å": 0.98, "bonded": "N to 1 Al and 1 Sc; O to 2 Al and 1 Sc"}}, "at_the_top": {"bonds_to_the_slab_Å": {"N1–Al(s)": [2.05], "N1–Sc(s)": [2.53], "H3–Sc(s)": [2.17], "O5–Al(s)": [1.92, 1.95], "O5–Sc(s)": [2.19]}, "own_bonds_Å": {"N1–H2": 1.03, "N1–H4": 1.03, "H3–O5": 1.15}, "bader_charge_e": -1.76, "bader_charges_e": {"N1": -1.43, "H2": 0.36, "H3": 0.54, "H4": 0.36, "O5": -1.58}, "work_function_eV": {"clean": 4.43, "with_it": 3.96}, "d_band_centre_of_the_bonded_atoms_when_clean_eV": 1.95, "largest_move_of_a_slab_atom_Å": 0.21, "wavenumbers_cm-1": "873i 173 213 327 355 393 458 646 692 781 1380 1475 1574 3301 3382", "structure_Å": "N1 0.00 0.00 1.71; H2 0.79 -0.21 2.34; H3 0.33 1.38 1.59; H4 -0.85 -0.27 2.23; O5 0.69 2.28 0.97; Sc(s) -0.99 1.41 -0.14; Al(s) 0.47 -1.14 0.08; Al(s) 2.06 1.53 -0.14; Al(s) 0.44 3.98 0.05"}}, "run_times": ["a search for a fragment's poses with the learned potential PET-MAD (68 atoms): 129 s on 16 vCPUs (AMD EPYC).", "a search for a step's saddles with the learned potential PET-MAD (69 atoms): 496 s on 16 vCPUs (Intel Xeon).", "rev-vdW-DF2 search for a saddle and its ends in our DFT code, with the learned potential PET-MAD choosing the steps, 2 runs (69 atoms): 461 to 598 s each on 16 vCPUs (Intel Xeon).", "rev-vdW-DF2 relaxation of a slab in our DFT code (64 atoms): 17 s on 16 vCPUs (AMD EPYC).", "rev-vdW-DF2 single point on a slab in our DFT code, with a search for lower electronic states, 3 runs (64 to 69 atoms): 12 to 318 s each on 16 vCPUs (AMD EPYC, Intel Xeon).", "r²SCAN+rVV10 single point on a slab in our DFT code, with a search for lower electronic states, 2 runs (64 to 69 atoms): 69 to 100 s each on 16 vCPUs (AMD EPYC).", "optB88-vdW single point on a slab in our DFT code, with a search for lower electronic states, 2 runs (64 to 69 atoms): 29 to 45 s each on 16 vCPUs (AMD EPYC).", "RPBE single point on a slab in our DFT code, with a search for lower electronic states, 2 runs (64 to 69 atoms): 25 to 32 s each on 16 vCPUs (AMD EPYC, Intel Xeon).", "searches for saddles and their ends with a learned potential, and not DFT (69 atoms): 6 s on one shared H100.", "rev-vdW-DF2 force constants of an adsorbate by finite differences in our DFT code (69 atoms): 220 s on 16 vCPUs (AMD EPYC)."]}